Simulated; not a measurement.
{"formula": "BaCdSbI", "space_group": "R-3m", "property": "Mössbauer parameters", "of": {"nucleus": "121Sb"}, "method": {"name": "r²SCAN+rVV10", "program": "dft", "known_error": "In our tests its isomer shifts missed 16 measured ones by 0.5 mm/s on average, and its quadrupole couplings missed 83 measured ones of various elements, three of them Sb's, by 10% in the median."}, "notes": ["The parameters are for atoms at rest. Velocities are for the γ ray of 37.13 keV. The coupling is eQVzz, for the ground level's tabulated quadrupole moment Q of −543 mb (Stone, IAEA, INDC(NDS)-0833, 2021).", "The isomer shift is against InSb, from the density at the nucleus by a straight line that is fitted to the measured shifts of 16 sites. In our tests that line put InSb itself at +0.47 mm/s, and not at zero. How well it ranks similar crystals hasn't been tested.", "Spin–orbit coupling is left out, which can move the gradients at and beside Sb and I. In our tests it moved some heavy elements' by next to nothing, and Bi's in Bi₂Se₃ by over half.", "The remaining notes are on the crystal's structure and ground state.", "The ground state's two gaps alone don't show whether spin–orbit coupling has inverted the bands.", "With spin–orbit coupling a gap in r²SCAN+rVV10 is usually too narrow, unless the bands are inverted, so it needn't be nearer the real one than the gap without."], "caution": "The crystal's structure or ground state is in some doubt; see the notes after the results.", "values": {"sites": {"Sb": {"isomer_shift_mm_per_s": 0.83, "quadrupole_coupling_mm_per_s": 3.21, "Vzz_1e21_V_per_m2": -7.32, "asymmetry": 0, "Vzz_axis": "along c (towards a neighbouring Cd)"}}}, "structure": {"cell": {"a": 4.847, "c": 45.578}, "sites": [["Ba", "6c", 0, 0, 0.0883], ["Cd", "6c", 0, 0, 0.3099], ["Sb", "6c", 0, 0, 0.375], ["I", "6c", 0, 0, 0.2025]], "relaxed_in": "r²SCAN+rVV10", "starting_structure": "a calculated one from the Alexandria database"}, "ground_state": {"method": "r²SCAN+rVV10", "program": "dft", "energy_above_hull_meV_per_atom": 51, "magnetic_order": "none"}, "notes_on_the_results": {"notes": ["By Löwdin's projections, Sb's valence shell holds 1.69 s and 4.41 p electrons, of which the p orbital along the axis of Vzz holds 1.52 electrons, and the two across it 1.44 each on average. These counts move charge from anions to cations, so they compare only between sites with like neighbours, and to about 0.03 electron. In our tests an imbalance of under 0.2 electron followed the gradient poorly. In a few test crystals an s electron was worth about −19 mm/s of shift, and a p electron +1.", "The remaining notes are on the crystal's structure and ground state.", "In r²SCAN+rVV10, a gap as narrow as this crystal's is often half the real one, or less."]}, "run_times": {"this_property": ["r²SCAN+rVV10 single point with electric field gradients (8 atoms, 128 k-points): 31 s on 4 vCPUs (Intel Xeon).", "r²SCAN+rVV10 single point (8 atoms, 128 k-points): 39 s on 4 vCPUs (Intel Xeon).", "Together these used 4.7 vCPU-minutes."]}}